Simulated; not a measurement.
{"formula": "Dy3CoGaS7", "space_group": "P6_3", "property": "magnetic ground state among collinear orders", "method": {"name": "r²SCAN", "program": "our DFT code", "known_error": "On insulators without a U in our tests, it told rightly whether a magnet has a net moment or is an antiferromagnet in 124 of 135, missed measured ordered moments by 0.4 μB on average, and gave an order to 9 of 22 that really have none. Its competing phases and elements may have used one too. Put on one zero, their energies agreed within 0.13 meV per atom in nine of ten, but about one magnetic run in fifty ended in another state."}, "notes": ["The moments are spins alone, and a site's is that within a sphere whose radius is about 0.4 of its atom's shortest bond.", "A label such as S3 counts that element's sites, in the structure's order.", "Dy is calculated as trivalent, with its 4f electrons held in the core, so their moment and levels are left out. Its PAW file is pslibrary's, regenerated with an added f projector that was set by agreement with VASP."], "caution": "Some of these results are doubtful; see the notes after them.", "values": {"magnetic_order_without_4f_moments": "antiferromagnetic", "kind_of_order_is_decided_in_this_method": false, "net_moment_without_4f_moments_μB_per_formula_unit": 0.0, "site_moments_without_4f_moments_μB": {"Co": [2.42, -2.42], "S3": [0.11, -0.11]}, "list_of_orders_from_another_structure_or_filling": [{"order": "the ground state's order (spins opposed in none of the Co–Co pairs at 3.07 Å and 2/3 at 9.58 Å)", "energy_meV_per_magnetic_atom": -19.5}, {"order": "spins opposed in half of the Co–Co pairs at 3.07 Å and none at 9.58 Å", "energy_meV_per_magnetic_atom": -1.7}, {"order": "spins opposed in all of the Co–Co pairs at 3.07 Å and none at 9.58 Å", "energy_meV_per_magnetic_atom": -0.4}, {"order": "parallel spins", "energy_meV_per_magnetic_atom": 0}]}, "structure": {"cell": {"a": 9.579, "c": 6.138}, "sites": [["Dy", "6c", 0.1559, 0.377, 0], ["Co", "2a", 0, 0, 0.173], ["Ga", "2b", "1/3", "2/3", 0.5735], ["S", "2b", "1/3", "2/3", 0.2082], ["S", "6c", 0.0881, 0.5674, 0.7312], ["S", "6c", 0.1028, 0.2358, 0.4081]], "relaxed_in": "r²SCAN", "starting_structure": "a calculated one from the Materials Project"}, "ground_state": {"method": "r²SCAN", "program": "our DFT code", "energy_above_hull_meV_per_atom": 26}, "notes_on_the_results": {"notes": ["By their coarse meshes of k-points, the list's energies can be several meV off.", "The runs in the list of orders had another structure, spin state or filling of the orbitals than the ground state, so their energies don't measure the coupling of its spins.", "The magnetic order is undecided, since the orders that were compared may have ended in different structures or states. The values are for the one that ends lowest. Spins are parallel out to 9.21 Å, and opposed in 2/3 of the Co–Co pairs at 9.58 Å and in 2/3 at 10.06 Å. The spins form alternating (100) layers, 8.3 Å apart.", "This is the lowest state found from 16 collinear starts. The list's distances and energies, per Co, are from rougher runs with fewer k-points, on one structure close to the final one. With the two compared states relaxed and with the full k-points, this state lies 1.5 meV per Co below parallel spins.", "Parallel spins gain 146 meV per Co over the state to which they first led, and 17.5 over their best final run, when they are relaxed from this order's own structure. The comparison of the orders is with that state.", "In its magnetic order, a distortion shifts atoms by up to 0.02 Å, which is averaged out in the structure that is given.", "Without a U, the gap in r²SCAN of a compound with moments on an open d shell can be several times too narrow."]}}